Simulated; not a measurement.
{"formula": "SrPt2SnSi", "space_group": "P4/nmm", "property": "Mössbauer parameters", "of": {"nucleus": "119Sn"}, "method": {"name": "r²SCAN", "program": "dft", "known_error": "In our tests its isomer shifts missed 27 measured ones by 0.12 mm/s on average, and its splittings were typically a quarter off, and too large for tin(II)."}, "notes": ["The parameters are for atoms at rest. Velocities are for the γ ray of 23.87 keV. The splitting has the sign of eQVzz, for the excited level's tabulated quadrupole moment Q of −132 mb (Stone, IAEA, INDC(NDS)-0833, 2021).", "The isomer shift is against CaSnO₃ or SnO₂, from the density at the nucleus by a straight line that is fitted to the measured shifts of 27 sites. How well it ranks similar crystals hasn't been tested.", "Spin–orbit coupling is left out, which can move the gradients at and beside Pt and Sn. In our tests it moved some heavy elements' by next to nothing, and Bi's in Bi₂Se₃ by over half."], "values": {"sites": {"Sn": {"isomer_shift_mm_per_s": 1.81, "quadrupole_splitting_mm_per_s": 1.07, "Vzz_1e21_V_per_m2": -12.9, "asymmetry": 0, "Vzz_axis": "along c"}}}, "structure": {"origin_choice": 2, "cell": {"a": 4.451, "c": 10.327}, "sites": [["Sr", "2c", 0.25, 0.25, 0.2369], ["Pt", "2a", 0.75, 0.25, 0], ["Pt", "2c", 0.25, 0.25, 0.6601], ["Sn", "2b", 0.75, 0.25, 0.5], ["Si", "2c", 0.25, 0.25, 0.89]], "relaxed_in": "r²SCAN", "starting_structure": "a calculated one from the Open Quantum Materials Database"}, "ground_state": {"method": "r²SCAN", "program": "dft", "energy_above_hull_meV_per_atom": 4, "magnetic_order": "none"}, "notes_on_the_results": {"notes": ["By Löwdin's projections, Sn's valence shell holds 1.36 s and 2.71 p electrons, of which the p orbital along the axis of Vzz holds 1.04 electrons, and the two across it 0.84 each on average. These counts move charge from anions to cations, so they compare only between sites with like neighbours, and to about 0.03 electron. In our tests such counts followed large changes of a gradient, but not always those of about 10%. In a few test crystals an s electron was worth about +3.6 mm/s of shift, and a p electron −0.4."]}, "run_times": {"this_property": ["r²SCAN single point with electric field gradients, 2 runs (10 atoms): 11 s (968 k-points) and 16 s (1,960 k-points) on 16 vCPUs (AMD EPYC).", "r²SCAN single point (10 atoms, 432 k-points): 28 s on 4 vCPUs (AMD EPYC).", "Together these used 9.1 vCPU-minutes."]}}